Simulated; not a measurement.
{"formula": "MnPt4Cu3", "space_group": "I4/mmm", "property": "magnetic ground state among collinear orders", "method": {"name": "r²SCAN", "program": "dft", "known_error": "On metals of V to Ni other than oxides and halides in our tests, it told rightly whether a magnet has a net moment or is an antiferromagnet in 82 of 96, made strong magnets' net moments 14% too large on average, and gave moments to 13 of 22 that have no magnetic order. Its competing phases and elements may have used any of our builds. Put on one zero, their energies agreed within 0.13 meV per atom in nine of ten, but about one magnetic run in fifty ended in another state."}, "notes": ["The moments are spins alone, and a site's is that within a sphere whose radius is about 0.4 of its atom's shortest bond.", "The values with spin–orbit coupling rest on a further run, with no atom moved and the spins started along c. All the others leave it out.", "Plain r²SCAN's moments in the antiferromagnetic metals that we tested were about right where the measured ones are large, but 1 to 2 μB too high where those are about 2 μB or less. Plain r²SCAN also gives moments, small or large, to many metals that have no magnetic order."], "caution": "Some of these results are doubtful; see the notes after them.", "values": {"magnetic_order": "antiferromagnetic", "kind_of_order_is_decided_in_this_method": true, "net_moment_μB_per_formula_unit": 0.0, "site_moments_μB": {"Mn": [3.95, -3.95], "Pt": [0.05, -0.05, 0.0]}, "with_spin_orbit": {"sizes_of_spin_moments_μB": {"Mn": 3.92}}, "without_it_on_the_same_k_points": {"sizes_of_spin_moments_μB": {"Mn": 3.95}}, "list_of_orders": [{"order": "the ground state's order (spins opposed in half of the Mn–Mn pairs at 3.93 Å and half at 7.68 Å)", "energy_meV_per_magnetic_atom": -62}, {"order": "parallel spins", "energy_meV_per_magnetic_atom": 0}, {"order": "spins opposed in none of the Mn–Mn pairs at 3.93 Å and all at 7.68 Å", "energy_meV_per_magnetic_atom": 7.0}, {"order": "spins opposed in all of the Mn–Mn pairs at 3.93 Å and half at 7.68 Å", "energy_meV_per_magnetic_atom": 9.8}]}, "structure": {"cell": {"a": 3.916, "c": 14.359}, "sites": [["Mn", "2a", 0, 0, 0], ["Pt", "8g", 0, 0.5, 0.1262], ["Cu", "2b", 0, 0, 0.5], ["Cu", "4e", 0, 0, 0.2506]], "relaxed_in": "r²SCAN", "starting_structure": "a calculated one from the Alexandria database"}, "ground_state": {"method": "r²SCAN", "program": "dft", "energy_above_hull_meV_per_atom": 7}, "notes_on_the_results": {"notes": ["By their coarse meshes of k-points, the list's energies can be several meV off.", "Spins are opposed in half of the Mn–Mn pairs at 3.92 Å and in all at 5.54 Å. The spins form alternating (101) layers, 3.8 Å apart.", "This is the lowest state found from four collinear starts. The list's distances and energies, per Mn, are from rougher runs with fewer k-points, on the structure relaxed from parallel spins. With the two compared states relaxed and with the full k-points, this state lies 68 meV per Mn below parallel spins."]}}